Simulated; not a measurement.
{"formula": "Ba2SrAu", "space_group": "Cmcm", "property": "Mössbauer parameters", "of": {"nucleus": "197Au"}, "method": {"name": "r²SCAN", "program": "dft", "known_error": "Those of linear gold(I) were 11 to 38% too small, and those of square-planar gold(III) up to 1.9 mm/s off, most of all where the measured one is near zero. These runs use the DFT code's usual PAW data, as the ground state did."}, "notes": ["The hyperfine field rests on the calculated magnetic order, leaves out its orbital and dipolar parts, which can be as large, and isn't given as a value. It has hardly been tested at this nucleus, and may be several times off.", "Spin–orbit coupling is left out, which can move the gradients at and beside Au. In our tests it moved some heavy elements' by next to nothing, and Bi's in Bi₂Se₃ by over half.", "The gradients are those of the magnetic state, whose order, uneven filling of the orbitals or slight distortion can give a site a gradient or an asymmetry that the structure's symmetry forbids.", "The line was fitted to shifts from −1.47 to +2.45 mm/s, so one outside that range may be further off.", "The remaining notes are on the crystal's structure and ground state.", "r²SCAN can give a metal moments that are too large, or that the real one lacks, and can choose the wrong order."], "caution": "The crystal's structure or ground state is in some doubt; see the notes after the results.", "values": {"sites": {"Au": {"isomer_shift_mm_per_s": null, "quadrupole_splitting_mm_per_s": -2.33, "Vzz_1e21_V_per_m2": -20.2, "asymmetry": 0.73, "Vzz_axis": "along c", "contact_hyperfine_field_T": null}}}, "structure": {"cell": {"a": 4.417, "b": 14.663, "c": 11.398}, "sites": [["Ba", "8f", 0, 0.1405, 0.0747], ["Sr", "4c", 0, 0.4054, 0.25], ["Au", "4c", 0, 0.7515, 0.25]], "relaxed_in": "r²SCAN", "starting_structure": "a calculated one from the Alexandria database"}, "ground_state": {"method": "r²SCAN", "program": "dft", "energy_above_hull_meV_per_atom": null, "magnetic_order": "ferromagnetic", "kind_of_order_is_decided_in_this_method": false}, "notes_on_the_results": {"notes": ["The parameters are for atoms at rest. Velocities are for the γ ray of 77.3 keV. The splitting has the sign of eQVzz, for the ground level's tabulated quadrupole moment Q of +547 mb (Stone, IAEA, INDC(NDS)-0833, 2021).", "At Au the isomer shift comes out as +7.09 mm/s.", "At Au the calculation gives a contact hyperfine field of +66.8 T, counted as positive along the crystal's net spin moment.", "The isomer shift is against a source in Pt, from the density at the nucleus by a straight line that is fitted to the measured shifts of 12 sites. It misses those by nearly a fifth of their range, so the shift isn't given as a value.", "The remaining notes are on the crystal's structure and ground state.", "The magnetic order is undecided, since no order with opposed spins was tried.", "We don't give the energy above the hull, which is in doubt."]}, "run_times": {"this_property": ["r²SCAN single point with electric field gradients (8 atoms, 1,176 k-points, spin-polarised): 1.8 min on 16 vCPUs (Intel Xeon).", "r²SCAN single point with electric field gradients on a coarser k-mesh as a check (8 atoms, 576 k-points, spin-polarised): 2.6 min on 16 vCPUs (Intel Xeon).", "Together these used 71 vCPU-minutes."]}}